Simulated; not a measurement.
{"material": "amorphous SiO₂/largely crystalline HfO₂ with an oxide layer of 75% B and 25% In", "family": "dipole layers between amorphous silica and largely crystalline hafnia", "design": {"dopant": "B", "codopant": "In", "share": 25}, "added_cations_1e14_per_cm2": {"B": 5.44, "In": 1.81}, "method": "Learned potentials made this structure. NEP89 quenched the two films, and PET-MAD relaxed them, and then, with every mass set to 25 u, melted the middle of the stack at 5000 K, held it at 3200 K for 4.5 ps, cooled it to 1400 K in 9 ps and then to 100 K, and relaxed it. r²SCAN at 500 eV (PAW, Γ point, dipole correction) then relaxed it for up to 12 steps, towards 0.12 eV/Å. Atoms tagged 0 stayed where the potentials put them, and those tagged 2 moved as one body. The undoped stacks' and crystalline oxides' values were calculated beforehand in the DFT code, with the same PAW files. A threshold shift is the vacuum step of a blank, which is the same stack with a layer of HfO₂, less this stack's.", "check_against_measurements": "This method missed its check: for six elements, differences between mean shifts were 0.32 V off, where 0.25 was allowed and predicting no change gives 0.44. That supports a large change's direction, and not its size. The other quantities are unchecked. No measured shift was compared for B. No measured shift was compared for In.", "limits": "There is no silicon channel, gate metal or fixed charge, and the layer was put at the interface by hand. The potentials have no explicit long-range electrostatics. PET-MAD's energies favour large dipoles more than r²SCAN's do, so it probably exaggerates differences between layers. The slab's free faces can set its gap. The melt's height is fixed by an assumed volume for each oxide, which the added thickness mostly repeats.", "note": "This is one small glass. Its step scatters from glass to glass by 0.6 to 1.2 V, depending on the layer, so only the mean of many is a prediction. A state's shares are as the DFT code divides it among the atoms, and another division would give other shares.", "zero_of_the_shifts": "The blank only adds HfO₂ to HfO₂, which should shift nothing, yet its vacuum step lies 0.26 ± 0.05 V from that of the stack with no layer, for an unknown cause. So the zero of these shifts is unsure by about that much, and those from the blank were mostly more negative than the measured ones. This layer's mean shift is negative from the blank and positive from the stack with no layer, so the calculation doesn't show which way it moves a threshold.", "threshold_shift_of_all_cells_V": {"mean": -0.153, "standard_error": 0.076, "cells": 126, "mean_from_the_stack_with_no_layer": 0.111}, "r2SCAN": {"vacuum_step_hafnia_less_silica_eV": -1.687, "slab_gap_eV": 3.482, "highest_filled_state_shares": {"O": 0.95, "Si": 0.02, "Hf": 0.01, "B": 0.01, "In": 0.01}, "lowest_empty_state_shares": {"O": 0.46, "Si": 0.01, "Hf": 0.08, "B": 0.02, "In": 0.44}, "threshold_shift_V": 0.689, "largest_force_left_eV_per_angstrom": 0.102, "dopants": {"B": {"effective_coordination_number": 2.99, "oxygen_bond_angstrom": 1.374, "share_of_its_oxygens_on_Si": 0.53, "share_of_its_oxygens_on_Hf": 0.2}, "In": {"effective_coordination_number": 4.3, "oxygen_bond_angstrom": 2.133, "share_of_its_oxygens_on_Si": 0.3, "share_of_its_oxygens_on_Hf": 0.8}}, "Si_O_Si_bridges": 41, "oxygens_on_one_Si": 14, "O_O_bonds": 0}, "structure_from_the_learned_potentials": {"cell_angstrom": [10.5, 10.5, 29.0], "elements": "O O Si Si Si Si O Si O O O Si O O O O O O O O Si Si Si Si O O O O O O O Si O O O O O O Si O Si O O O Si Si Si Si O O Si Si Si O O O Si O O O O O O Si Si Si O O O O O O Hf O O O Hf O Hf O O Hf Hf O Hf O O O O Hf O Hf Hf O O O O O O O O O O O O O O O O Hf O O Hf Hf O Hf O O O O Hf Hf Hf O Hf Hf Hf Hf O O O O O O Hf O O O O Hf Hf O O Hf B B In B O O B B In O O O O O O O O B O O", "tags": "01000011111001110101001001000010001001101101101111101111101100010011000011211122222122212221112211222121211111121222211212121221121122211211212111111111111111111111", "positions_angstrom": [[1.488, 1.186, 7.135], [3.247, 1.457, 9.833], [5.208, 3.607, 6.479], [2.001, 6.512, 8.7], [0.108, 1.765, 7.83], [2.524, 10.424, 6.909], [8.142, 3.313, 11.759], [9.862, 8.603, 12.05], [1.944, 3.486, 10.834], [5.46, 10.198, 13.359], [3.867, 8.346, 17.943], [10.142, 4.735, 8.13], [2.964, 9.984, 8.428], [9.594, 9.538, 10.695], [4.754, 10.194, 10.752], [5.902, 8.054, 19.412], [0.076, 7.246, 5.336], [0.846, 7.865, 12.068], [6.92, 10.474, 6.348], [7.464, 5.325, 18.174], [5.449, 0.636, 6.682], [6.545, 5.991, 6.621], [5.059, 5.916, 11.864], [3.738, 6.014, 6.344], [5.057, 3.62, 8.096], [6.687, 3.64, 9.838], [7.717, 6.801, 5.865], [5.443, 2.107, 6.002], [2.614, 6.814, 5.512], [1.752, 9.341, 5.978], [2.286, 7.071, 10.15], [5.653, 4.68, 9.159], [9.348, 0.839, 7.32], [1.266, 7.563, 7.704], [7.184, 10.14, 11.235], [9.539, 5.99, 7.309], [3.376, 6.123, 7.929], [7.777, 2.481, 17.782], [7.365, 4.347, 15.438], [9.103, 8.836, 6.451], [5.828, 0.259, 11.896], [0.551, 1.723, 9.398], [10.342, 3.314, 7.349], [9.112, 7.429, 16.09], [6.706, 3.279, 12.573], [9.23, 7.217, 6.265], [1.818, 1.904, 10.43], [7.559, 7.405, 15.567], [4.849, 5.504, 10.285], [9.182, 4.147, 9.374], [8.175, 3.097, 10.138], [4.172, 0.146, 9.307], [2.015, 6.749, 11.714], [7.231, 3.41, 14.107], [1.282, 5.368, 12.12], [9.741, 10.172, 15.978], [9.625, 0.19, 14.441], [7.96, 9.428, 8.545], [8.351, 1.46, 9.806], [5.956, 1.879, 12.136], [6.523, 4.466, 6.053], [3.907, 4.44, 5.916], [3.986, 0.092, 6.162], [8.276, 10.281, 10.031], [1.427, 7.761, 6.087], [8.323, 10.082, 7.118], [5.587, 4.49, 12.491], [3.582, 6.568, 12.306], [5.176, 6.732, 6.154], [1.083, 5.178, 8.74], [6.45, 5.825, 8.272], [5.37, 0.556, 8.301], [7.548, 1.412, 19.502], [4.329, 5.774, 17.755], [7.508, 4.171, 21.842], [1.938, 7.988, 15.141], [5.636, 9.484, 17.878], [5.847, 2.76, 19.615], [7.508, 7.952, 23.221], [0.513, 6.706, 21.64], [4.008, 4.177, 21.852], [5.758, 5.288, 22.125], [4.006, 7.955, 23.227], [0.267, 5.637, 17.944], [5.758, 0.044, 22.134], [0.508, 4.176, 21.851], [9.258, 1.406, 23.614], [3.878, 3.217, 18.034], [2.257, 1.411, 23.621], [4.008, 2.707, 23.245], [5.758, 1.408, 23.611], [0.413, 6.955, 19.504], [7.499, 6.774, 19.552], [0.507, 3.081, 17.944], [2.258, 9.103, 23.658], [2.258, 3.856, 23.664], [2.208, 2.795, 19.828], [9.787, 9.471, 13.388], [9.254, 3.852, 23.663], [0.511, 9.43, 21.841], [4.0, 1.458, 21.658], [0.719, 8.287, 17.84], [2.256, 6.661, 23.605], [1.356, 1.172, 11.835], [7.506, 1.454, 21.656], [7.014, 5.894, 15.263], [3.941, 0.34, 18.031], [5.627, 5.546, 19.977], [9.074, 8.015, 19.18], [5.71, 4.18, 18.218], [6.701, 8.132, 16.739], [3.996, 6.706, 21.641], [9.512, 9.627, 17.853], [0.51, 7.953, 23.226], [5.76, 9.099, 23.653], [2.258, 0.049, 22.139], [7.508, 9.426, 21.835], [2.235, 8.075, 19.865], [9.294, 5.576, 20.016], [4.006, 9.43, 21.841], [2.305, 9.571, 18.479], [0.508, 2.706, 23.246], [4.014, 1.703, 19.526], [9.259, 6.656, 23.593], [0.458, 1.728, 19.573], [9.258, 5.287, 22.125], [2.258, 5.293, 22.13], [4.053, 6.999, 19.502], [5.761, 0.251, 19.897], [5.761, 3.853, 23.664], [9.206, 2.811, 19.762], [0.646, 0.31, 18.128], [5.756, 6.659, 23.592], [0.51, 1.458, 21.659], [7.508, 2.704, 23.242], [2.275, 5.571, 19.812], [9.28, 0.233, 19.895], [9.257, 9.097, 23.651], [2.314, 0.302, 20.065], [9.199, 4.124, 18.132], [9.259, 0.043, 22.134], [3.971, 9.108, 14.799], [7.506, 6.7, 21.637], [2.116, 4.215, 18.296], [0.847, 1.848, 12.937], [1.382, 4.02, 11.961], [0.594, 6.868, 16.16], [3.592, 6.044, 16.57], [7.532, 10.452, 17.907], [4.046, 6.91, 15.647], [7.388, 7.521, 12.789], [5.055, 9.924, 14.647], [7.167, 1.47, 15.997], [5.612, 10.5, 15.793], [8.18, 0.893, 14.364], [7.335, 8.043, 14.069], [6.138, 3.632, 16.294], [8.587, 7.548, 12.093], [2.37, 5.434, 16.532], [8.823, 4.17, 16.113], [6.253, 6.983, 12.185], [3.289, 7.986, 15.178], [0.898, 3.228, 12.967], [0.321, 1.228, 14.019]]}, "structure_after_r2SCAN": {"cell_angstrom": [10.5, 10.5, 29.0], "elements": "O O Si Si Si Si O Si O O O Si O O O O O O O O Si Si Si Si O O O O O O O Si O O O O O O Si O Si O O O Si Si Si Si O O Si Si Si O O O Si O O O O O O Si Si Si O O O O O O Hf O O O Hf O Hf O O Hf Hf O Hf O O O O Hf O Hf Hf O O O O O O O O O O O O O O O O Hf O O Hf Hf O Hf O O O O Hf Hf Hf O Hf Hf Hf Hf O O O O O O Hf O O O O Hf Hf O O Hf B B In B O O B B In O O O O O O O O B O O", "tags": "01000011111001110101001001000010001001101101101111101111101100010011000011211122222122212221112211222121211111121222211212121221121122211211212111111111111111111111", "positions_angstrom": [[1.488, 1.186, 7.135], [3.266, 1.433, 9.883], [5.208, 3.607, 6.479], [2.001, 6.512, 8.7], [0.108, 1.765, 7.83], [2.524, 10.424, 6.909], [8.144, 3.216, 11.684], [9.906, 8.495, 11.884], [1.944, 3.444, 10.874], [5.476, 10.007, 13.231], [3.943, 7.716, 17.625], [10.142, 4.735, 8.13], [2.964, 9.984, 8.428], [9.653, 9.487, 10.578], [4.758, 10.047, 10.678], [5.912, 7.399, 19.152], [0.076, 7.246, 5.336], [0.872, 7.761, 11.965], [6.92, 10.474, 6.348], [7.501, 4.758, 17.85], [5.449, 0.636, 6.682], [6.545, 5.991, 6.621], [5.08, 5.815, 11.836], [3.738, 6.014, 6.344], [5.057, 3.62, 8.096], [6.697, 3.632, 9.815], [7.717, 6.801, 5.865], [5.443, 2.107, 6.002], [2.614, 6.814, 5.512], [1.752, 9.341, 5.978], [2.355, 6.99, 10.158], [5.653, 4.68, 9.159], [9.348, 0.839, 7.32], [1.266, 7.563, 7.704], [7.229, 10.038, 11.176], [9.539, 5.99, 7.309], [3.376, 6.123, 7.929], [7.51, 2.055, 17.576], [7.379, 3.926, 15.224], [9.103, 8.836, 6.451], [5.84, 0.107, 11.791], [0.559, 1.722, 9.399], [10.342, 3.314, 7.349], [9.303, 7.086, 15.846], [6.66, 3.107, 12.397], [9.23, 7.217, 6.265], [1.816, 1.87, 10.442], [7.733, 6.994, 15.361], [4.81, 5.457, 10.266], [9.186, 4.138, 9.359], [8.185, 3.058, 10.072], [4.172, 0.146, 9.307], [2.068, 6.663, 11.716], [7.168, 3.019, 13.91], [1.347, 5.298, 12.205], [9.671, 9.879, 15.762], [9.618, 0.01, 14.279], [7.96, 9.428, 8.545], [8.358, 1.424, 9.753], [5.894, 1.734, 11.928], [6.523, 4.466, 6.053], [3.907, 4.44, 5.916], [3.986, 0.092, 6.162], [8.313, 10.248, 9.989], [1.427, 7.761, 6.087], [8.323, 10.082, 7.118], [5.592, 4.364, 12.412], [3.628, 6.478, 12.312], [5.176, 6.732, 6.154], [1.083, 5.178, 8.74], [6.45, 5.825, 8.272], [5.37, 0.556, 8.301], [7.552, 0.794, 19.201], [4.399, 5.14, 17.45], [7.532, 3.45, 21.492], [2.132, 7.435, 14.875], [5.675, 8.92, 17.665], [5.814, 2.074, 19.439], [7.533, 7.231, 22.87], [0.537, 5.984, 21.289], [4.032, 3.456, 21.501], [5.783, 4.566, 21.775], [4.031, 7.234, 22.876], [0.314, 5.001, 17.565], [5.783, -0.678, 21.783], [0.532, 3.455, 21.501], [9.282, 0.685, 23.263], [3.941, 2.576, 17.735], [2.281, 0.69, 23.271], [4.032, 1.986, 22.894], [5.783, 0.687, 23.261], [0.466, 6.29, 19.164], [7.534, 6.183, 19.209], [0.517, 2.436, 17.626], [2.283, 8.382, 23.307], [2.282, 3.134, 23.314], [2.218, 2.126, 19.476], [9.864, 9.345, 13.217], [9.279, 3.13, 23.312], [0.535, 8.709, 21.491], [4.025, 0.736, 21.308], [0.781, 7.638, 17.516], [2.281, 5.939, 23.254], [1.337, 1.118, 11.828], [7.531, 0.732, 21.306], [7.277, 5.496, 14.953], [3.95, -0.282, 17.708], [5.67, 4.868, 19.656], [9.143, 7.356, 18.888], [5.786, 3.509, 18.001], [6.924, 7.576, 16.638], [4.02, 5.985, 21.29], [9.506, 8.973, 17.487], [0.534, 7.232, 22.876], [5.784, 8.378, 23.302], [2.282, -0.672, 21.788], [7.532, 8.705, 21.484], [2.28, 7.392, 19.526], [9.346, 4.88, 19.654], [4.031, 8.709, 21.491], [2.344, 8.901, 18.142], [0.532, 1.985, 22.895], [4.005, 1.061, 19.21], [9.284, 5.935, 23.243], [0.476, 1.037, 19.222], [9.282, 4.566, 21.775], [2.282, 4.572, 21.78], [4.102, 6.336, 19.163], [5.781, -0.456, 19.551], [5.786, 3.132, 23.313], [9.213, 2.119, 19.393], [0.677, -0.375, 17.806], [5.781, 5.938, 23.241], [0.534, 0.737, 21.308], [7.532, 1.983, 22.891], [2.283, 4.875, 19.455], [9.301, -0.44, 19.569], [9.281, 8.375, 23.301], [2.334, -0.378, 19.731], [9.236, 3.531, 17.856], [9.284, -0.678, 21.784], [4.221, 8.461, 14.497], [7.531, 5.978, 21.287], [2.153, 3.544, 17.931], [0.848, 1.768, 12.949], [1.423, 3.95, 12.027], [0.751, 6.28, 15.837], [3.708, 5.397, 16.247], [7.569, 9.95, 17.613], [4.203, 6.25, 15.32], [7.468, 7.351, 12.644], [5.14, 9.457, 14.445], [7.072, 1.072, 15.731], [5.67, 9.966, 15.625], [8.147, 0.627, 14.118], [7.448, 7.784, 13.958], [6.073, 3.287, 15.997], [8.632, 7.44, 11.906], [2.47, 4.811, 16.187], [8.812, 3.549, 15.871], [6.312, 6.848, 12.073], [3.488, 7.367, 14.878], [0.946, 3.148, 13.033], [0.286, 1.122, 14.0]]}, "run_times": ["melt and quench of 2 cells with the learned potential PET-MAD, 64 runs (164 atoms): 2,029 to 5,369 s each on 4 vCPUs (AMD EPYC, Intel Xeon).", "r²SCAN relaxation, 127 runs (164 atoms): 110 to 740 s each on 16 vCPUs (AMD EPYC, Intel Xeon).", "HSE06 single point, 4 runs (164 atoms): 589 to 679 s each on 16 vCPUs (AMD EPYC)."]}